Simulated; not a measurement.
{"formula": "MgZn3Se4", "space_group": "P-43m", "property": "a dopant's or impurity's charge states, levels and formation energy", "of": {"defect": "Si on Zn's site"}, "series": ["Guests on Zn's site in MgZn3Se4 (P-43m)", "Si on Zn's site in different crystals"], "results": {"r²SCAN": {"method": {"name": "r²SCAN supercell at one k-point, searched from several starting structures in PBEsol, corrected for its size, and set against HSE06's band edges, with the energies of the states that are stable or nearly so from a larger supercell of 96 atoms", "program": "VASP 6.6.1 for the supercells and the alignment of the band edges, and our DFT code for the host's permittivities, gap in HSE06 and competing phases, with our own scripts for the search, the relaxations and the size correction", "known_error": "As it's run here, against 16 measured levels of s and p elements on a site (12 in Si or Ge), this method was 0.09 eV off on average, or 7% of the gap (34% at worst), where guessing mid-gap is 31% off. That passed our mark. It gave no value for 2 more. The tests of the method as it's run here weren't blind: the calculation, and our rules for which values count, were refined after results on those cases had been seen, though nothing was fitted to them. Formation energies were checked only for 8 interstitial 3d metals in Si, and were 0.43 eV (16%) from measured ones on average, and mostly too low.", "formation_energies": "They are VASP's, all lowered by 0.02 eV, which is our DFT code's difference from it on single points at a charge of +2, each with its own elements. That is because VASP's PAW files here are lighter."}, "values": {"host_band_gap_in_HSE06_eV": 2.64, "stable_charges": null, "transition_levels": [{"charges": "+2/+1", "above_valence_band_eV": null, "below_conduction_band_eV": null}, {"charges": "+1/0", "above_valence_band_eV": null, "below_conduction_band_eV": null}], "formation_energy_with_fermi_level_at_valence_band_top_eV": {"+2": -1.42, "+1": null, "0": 2.19, "-1": 5.13, "-2": 8.09}, "formation_energy_with_fermi_level_in_mid_gap_eV": null, "growth_for_these_energies": {"favours_the_defect": "most", "chemical_potentials_from_elements_at_0_K_eV": {"Si": 0.0, "Zn": -0.85}, "in_equilibrium_with": ["the phases into which the crystal would decompose, in its place", "elemental Si", "solid ZnSe from the Materials Project", "solid Mg₂SiSe₄ from the Materials Project", "solid MgSe from the Materials Project"]}, "unpaired_electrons": {"+2": 0, "+1": 1, "0": 0}}, "bader_charges": {"method": "Bader's partition of r²SCAN's density in our DFT code, on VASP's structures and spins, in units of e. They are usually much smaller than formal charges.", "by_the_cell's_charge": {"+2": {"guest": 2.18, "atom_that_it_replaces": 0.84, "nearest_neighbours": [{"element": "Se", "count": 4, "mean_charge": -1.13, "in_the_perfect_crystal": -1.04}]}, "0": {"guest": 0.85, "atom_that_it_replaces": 0.84, "nearest_neighbours": [{"element": "Mg", "count": 1, "mean_charge": 1.65, "in_the_perfect_crystal": 1.64}, {"element": "Se", "count": 3, "mean_charge": -1.05, "in_the_perfect_crystal": -1.04}]}}}, "second_code": {"method": "Our DFT code repeated the stable states in r²SCAN as single points on VASP's structures and spins, with its own PAW files and its own energies of the elements. It then searched each for a lower electronic state, with the spin free and the atoms held. The structures, the band edges, any change in a larger supercell and any hydrogen-like estimate are taken from the first calculation, so those aren't checked. For a localised carrier only the closed shell at its structure was repeated, since its energy is taken from that.", "search_by_charge": {"+2": "It found no state more than 0.05 eV lower.", "0": "It found no state more than 0.05 eV lower."}}}, "HSE06": {"method": {"name": "HSE06 supercell at one k-point, with the atoms relaxed from where r²SCAN left them after a search in PBEsol, and also from where the other hybrid did, and corrected for its size, with r²SCAN's changes of energy in a larger supercell of 96 atoms", "program": "Our DFT code, after the semilocal runs in VASP 6.6.1, with our own scripts for the search, the relaxations and the size correction", "known_error": "As it's run here, against 18 measured levels of s and p elements on a site (13 in Si or Ge), this method was 0.08 eV off on average, or 9% of the gap (36% at worst), and mostly too high, where guessing mid-gap is 32% off. That passed our mark. The tests of the method as it's run here weren't blind: the calculation, and our rules for which values count, were refined after results on those cases had been seen, though nothing was fitted to them."}, "values": {"host_band_gap_eV": 2.64, "stable_charges": [2, 0], "further_charges_may_be_stable": true, "transition_levels": [{"charges": "+2/0", "above_valence_band_eV": 1.86, "below_conduction_band_eV": 0.78}]}, "second_code": {"method": "For a random sample, VASP repeated this study in HSE06 with its own PAW files, from the same structures of r²SCAN's, which it relaxed. It shares the host's gap, the step from the supercell's k-point to the valence-band top, the permittivity and r²SCAN's changes in a larger supercell. It tried only the spins that r²SCAN had, and made no search for a lower state.", "levels_above_valence_band": {"(+2/0)": {"dft_eV": 1.86, "VASP_eV": 1.87, "difference_as_percent_of_the_gap": 0.5}}, "formation_energy_from_the_elements_in_mid_gap": {"dft_eV": 2.04, "VASP_eV": 2.0, "difference_as_percent": -2.1}}}, "DD-RSH-CAM": {"method": {"name": "DD-RSH-CAM supercell at one k-point, with the atoms relaxed from where r²SCAN left them after a search in PBEsol, and also from where the other hybrid did, and corrected for its size, with r²SCAN's changes of energy in a larger supercell of 96 atoms", "program": "Our DFT code, after the semilocal runs in VASP 6.6.1, with our own scripts for the search, the relaxations and the size correction", "known_error": "As it's run here, against 16 measured levels of s and p elements on a site (13 in Si or Ge), this method was 0.10 eV off on average, or 10% of the gap (42% at worst), and mostly too high, where guessing mid-gap is 31% off. That passed our mark. It gave no value for 2 more. The tests of the method as it's run here weren't blind: the calculation, and our rules for which values count, were refined after results on those cases had been seen, though nothing was fitted to them."}, "values": {"host_band_gap_eV": 3.37, "stable_charges": [2, 0], "further_charges_may_be_stable": true, "transition_levels": [{"charges": "+2/0", "above_valence_band_eV": 2.26, "below_conduction_band_eV": 1.11}]}, "second_code": {"method": "For a random sample, VASP repeated this study in DD-RSH-CAM with its own PAW files, from the same structures of r²SCAN's, which it relaxed. It shares the host's gap, the step from the supercell's k-point to the valence-band top, the permittivity and r²SCAN's changes in a larger supercell. It tried only the spins that r²SCAN had, and made no search for a lower state."}}}, "formation_energy_from_the_elements_in_mid_gap": {"about": "The guest comes from its element at 0 K, and any atom that it replaces returns to its own, so no compound limits their chemical potentials. The Fermi level is in the middle of HSE06's gap, and each method has its own lowest charge there. The elements have r²SCAN's structures and magnetic orders in each method, but for weak moments and moves worth under 0.05 eV, and any change that r²SCAN found in a larger supercell is added in each. Unless it's noted otherwise, the r²SCAN and rev-vdW-DF2 values are VASP's, shifted by our DFT code's difference from it on single points in r²SCAN. The HSE06 value comes from the same code and supercells as its levels, with no dispersion forces. The rev-vdW-DF2 value comes from single points in VASP on r²SCAN's structures and spins, at each charge within 0.5 eV of the lowest in r²SCAN. HSE06's and rev-vdW-DF2's formation energies haven't been checked against measurements.", "r²SCAN": {"no_value": "It isn't settled in this method."}, "HSE06": {"program": "our DFT code", "charge": 2, "energy_eV": 2.04, "by_charge_with_fermi_level_at_valence_band_top_eV": {"+2": -0.6, "0": 3.12}}, "rev-vdW-DF2": {"no_value": "It isn't settled in this method."}}, "explaining_quantities": {"about": "These are for the first supercell, and the charges that came out stable, except those whose energy is only an estimate. Each functional relaxes from the last one's structure, and stops once it's predicted to gain under 8 meV more (16 in r²SCAN, after its first step), so distances may be a few hundredths of an Å off its own minimum, or still the last one's. One k-point can split bonds that should be equal, by as much as 6% for a soft centre in a narrow gap, and so a splitting of that size doesn't show a real distortion. A guest's move off its site may be false too. Orbitals are Kohn–Sham ones at the supercell's one k-point, which misses the band edges, and count from that functional's own valence-band top with no correction for the cell's charge, so they aren't transition levels. The nearest atoms needn't all be bonded.", "host_band_edges_on_r²SCAN's_structure_with_the_mean_potentials_aligned": {"r²SCAN": {"valence_band_top_eV": 0.0, "conduction_band_bottom_eV": 2.12}, "HSE06": {"valence_band_top_eV": -0.35, "conduction_band_bottom_eV": 2.29}}, "host_static_permittivity_in_r²SCAN_principal_values": [8.8, 8.8, 8.8], "r²SCAN": {"moments_and_shares": "within VASP's atomic spheres", "nearest_atoms_of_the_replaced_atom_Å": {"Se": [2.46, 2.46, 2.47, 2.47]}, "by_charge": {"+2": {"is_settled": false, "nearest_atoms_Å": {"Se": [2.31, 2.31, 2.32, 2.32]}, "guest_off_its_site_Å": 0.02, "largest_move_of_a_host_atom_Å": 0.16, "the_cell's_moment_μB": 0, "highest_filled_orbital": {"eV": -0.52, "percent_on_the_guest": 0}, "lowest_empty_orbital": {"eV": 2.45, "percent_on_the_guest": 29}}, "+1": {"is_settled": false, "nearest_atoms_Å": {"Se": [2.48, 2.48, 2.49, 2.51]}, "guest_off_its_site_Å": 0.01, "largest_move_of_a_host_atom_Å": 0.08, "percent_of_the_trapped_carrier_on_the_guest": 26}, "0": {"is_settled": false, "nearest_atoms_Å": {"Se": [2.43, 2.43, 2.51], "Mg": [2.9], "Zn": [2.99, 3.02]}, "guest_off_its_site_Å": 1.56, "largest_move_of_a_host_atom_Å": 0.13, "the_cell's_moment_μB": 0, "highest_filled_orbital": {"eV": 0.62, "percent_on_the_guest": 29}, "lowest_empty_orbital": {"eV": 3.03, "percent_on_the_guest": 33}}}}, "HSE06": {"moments_and_shares": "Hirshfeld's and Voronoi's, in our DFT code", "nearest_atoms_of_the_replaced_atom_Å": {"Se": [2.46, 2.46, 2.47, 2.47]}, "by_charge": {"+2": {"nearest_atoms_Å": {"Se": [2.31, 2.31, 2.31, 2.31]}, "guest_off_its_site_Å": 0.02, "largest_move_of_a_host_atom_Å": 0.17, "the_cell's_moment_μB": 0, "highest_filled_orbital": {"percent_on_the_guest": 0}, "lowest_empty_orbital": {"eV": 3.07, "percent_on_the_guest": 21}}, "0": {"nearest_atoms_Å": {"Se": [2.41, 2.41, 2.48], "Mg": [2.89], "Zn": [3.0]}, "guest_off_its_site_Å": 1.56, "largest_move_of_a_host_atom_Å": 0.17, "the_cell's_moment_μB": 0, "highest_filled_orbital": {"eV": 0.74, "percent_on_the_guest": 32}, "lowest_empty_orbital": {"eV": 3.66, "percent_on_the_guest": 29}}}}, "DD-RSH-CAM": {"moments_and_shares": "Hirshfeld's and Voronoi's, in our DFT code", "nearest_atoms_of_the_replaced_atom_Å": {"Se": [2.47, 2.47, 2.47, 2.47]}, "by_charge": {"+2": {"nearest_atoms_Å": {"Se": [2.29, 2.29, 2.29, 2.29]}, "guest_off_its_site_Å": 0.02, "largest_move_of_a_host_atom_Å": 0.19, "the_cell's_moment_μB": 0, "highest_filled_orbital": {"eV": -0.54, "percent_on_the_guest": 0}, "lowest_empty_orbital": {"eV": 3.74, "percent_on_the_guest": 20}}, "0": {"nearest_atoms_Å": {"Se": [2.39, 2.39, 2.45], "Mg": [2.89]}, "guest_off_its_site_Å": 1.56, "largest_move_of_a_host_atom_Å": 0.21, "the_cell's_moment_μB": 0, "highest_filled_orbital": {"eV": 0.91, "percent_on_the_guest": 34}, "lowest_empty_orbital": {"eV": 4.34, "percent_on_the_guest": 29}}}}}, "structure": {"host": {"relaxed_in": "r²SCAN", "relaxed_by": "our DFT code", "cell": {"a": 5.738}, "sites": [["Mg", "1a", 0, 0, 0], ["Zn", "3c", 0, 0.5, 0.5], ["Se", "4e", 0.2562, 0.2562, 0.2562]], "starting_structure": "an ordered model of a disordered alloy, made by putting other elements into a structure from the Materials Project or the Crystallography Open Database and relaxing it with the learned potential PET-OMat"}, "defect_in_r²SCAN": {"supercell_vectors_Å": [[-5.738, -5.738, 5.738], [-5.738, 5.738, 5.738], [-5.738, 0.0, -11.475]], "the_16_nearest_atoms_from_the_guest_by_charge_Å": {"+2, not settled": [["Se", 1.38, 1.3, 1.32], ["Se", -1.38, 1.31, -1.31], ["Se", -1.39, -1.31, 1.31], ["Se", 1.39, -1.31, -1.31], ["Mg", -0.05, -2.88, -2.87], ["Mg", 0.05, -2.87, 2.88], ["Mg", 0.04, 2.87, -2.89], ["Mg", -0.04, 2.87, 2.9], ["Zn", 2.91, 2.89, -0.08], ["Zn", -2.91, 2.9, 0.08], ["Zn", 2.89, -2.92, 0.11], ["Zn", -2.9, -2.91, -0.11], ["Zn", -2.9, 0.09, 2.92], ["Zn", 2.91, 0.09, -2.92], ["Zn", -2.9, -0.11, -2.92], ["Zn", 2.9, -0.11, 2.93]], "+1, not settled": [["Se", -1.5, 1.4, -1.39], ["Se", -1.49, -1.39, 1.41], ["Se", 1.48, 1.42, 1.41], ["Se", 1.5, -1.43, -1.43], ["Mg", 0.03, -2.87, 2.88], ["Mg", -0.03, -2.88, -2.89], ["Mg", 0.01, 2.88, -2.88], ["Mg", -0.02, 2.89, 2.9], ["Zn", 2.9, -2.9, 0.05], ["Zn", 2.9, 0.04, -2.9], ["Zn", -2.91, -2.9, -0.06], ["Zn", 2.9, -0.03, 2.91], ["Zn", 2.91, 2.9, -0.04], ["Zn", -2.92, 2.9, 0.05], ["Zn", -2.91, 0.05, 2.92], ["Zn", -2.92, -0.05, -2.91]], "0, not settled": [["Se", -0.6, 0.48, -2.3], ["Se", -0.6, -2.3, 0.49], ["Se", 2.42, 0.47, 0.48], ["Mg", 0.88, 1.95, 1.96], ["Zn", -2.01, 2.03, -0.88], ["Zn", -2.03, -0.91, 2.04], ["Se", -3.39, 0.5, 0.51], ["Se", -0.58, 0.49, 3.48], ["Se", -0.58, 3.49, 0.51], ["Se", 2.31, -2.22, -2.21], ["Mg", 0.93, 1.96, -3.75], ["Mg", 0.95, -3.75, 1.96], ["Zn", 3.8, 1.96, -0.94], ["Zn", 3.81, -0.95, 1.97], ["Zn", -2.0, -0.98, -3.8], ["Zn", -2.0, -3.83, -0.96]]}}}, "notes": {"on all the methods": ["Charges from +2 to −4 were calculated, in a supercell of 48 atoms whose images lie 9.9 Å apart. There, at one mean-value k-point, away from Γ, VASP relaxed 66 defect structures with PBEsol, and then, with r²SCAN, the best at each charge that the defect held. A relaxation stops, often at its first step in the second functional, once it is predicted to gain under 4 meV more in the first or 8 meV in the second (16 after its first step), and that gain is counted. One that runs out of steps may have up to 50 meV left. The size correction (after Kumagai and Oba) uses a static permittivity of 8.8. Of the structures in PBEsol, 32 began from random distortions, at charges of +2, +1, 0 and −1. Where PBEsol left other forms near the best there, the lowest few were relaxed in r²SCAN too. Last, eleven in PBEsol began from the best structure of a nearby charge. That stage found no clearly lower state that is counted.", "Only the nearest neighbours are listed, so longer bonds may be left out.", "Every value leaves out spin–orbit coupling, which in r²SCAN narrows the host's gap by 0.12 eV (6%).", "The host was relaxed with its symmetry kept. On a coarser k-mesh that both codes took, VASP's gap with the supercell's PAW files differs from our DFT code's in HSE06 by −0.017 eV (−0.7%), and in DD-RSH-CAM by −0.040 eV (−1.2%).", "DD-RSH-CAM's share of exact exchange comes from the electronic permittivity in r²SCAN, and wasn't made self-consistent. Fitted to the screening in the random-phase approximation on r²SCAN's bands, its inverse range is 1.21 Å⁻¹.", "The search can still miss a lower structure. In 91 settled defects of a random sample, twelve further random starting structures at each charge that they held lowered the least energy at some Fermi level by over 0.1 eV in 11, in r²SCAN's first supercell. The median of those falls was 0.4 eV (17% of the gap), and the largest 1.9 eV. Counting unstable charges too, 27 of 424 states fell by over 0.1 eV. This record's values include no such further random structures.", "To scale any error here, 0.1 eV is 3.8% of this crystal's gap in HSE06. The tests and other runs of ours that the methods' notes cite mostly used earlier builds of the programs."], "on r²SCAN": ["Aligned by the mean electrostatic potential, HSE06's valence-band top lies 0.35 eV below r²SCAN's, and its conduction-band bottom 0.17 eV above r²SCAN's, whose gap is 2.12 eV with the supercell's settings. Unless it is said below, a deep level stays put while those edges move, so its depth changes by that edge's shift.", "With r²SCAN, VASP also relaxed the states that are stable or nearly so in a larger supercell, of 96 atoms whose images lie 14.1 Å apart, and corrected them likewise. That changed their energies by −0.02 eV at +2, −0.05 eV at +1, −0.05 eV at +1 with the electron trapped and −0.07 eV at 0. The results include those changes, while the structures and the relaxation that follows a capture are the first cell's. Any other charge takes the change of the nearest one that was repeated without a trapped carrier. Counting from the valence-band top, the first cell alone gave (+2/+1) at 1.62 eV; (+1/0) unsettled at 2.04 eV. Not all of that is settled.", "The charges' crossing (+2/0) lies 1.80 eV above the valence-band top. No negative state was found to be stable in the gap (though the crossing (0/−1) lies only 0.30 eV inside the conduction band).", "At a charge of +2, it has 4 Se at 2.31 Å, where Zn had 4 Se at 2.46 Å. At a charge of 0, it has 3 Se at 2.43 to 2.51 Å and 1 Mg at 2.90 Å, where Zn had 4 Se at 2.46 Å (of which 1 Se is now 3.89 Å away), and lies 1.6 Å off the site. At a charge of +1 the defect has the localised electron. 26% of its orbital is on one Si, with 56% in all on four Se nearby. The Si's 4 bonds to Se, of 2.31 Å, lengthen by between 0.16 and 0.19 Å.", "At a charge of −2 it or the atoms near it can rearrange, but the best such structure that was found misses being stable by 0.62 eV where it comes nearest: it has 1 Zn at 2.37 Å and 3 Se at 2.62 to 2.82 Å, where Zn had 4 Se at 2.46 Å (of which 1 Se is now 3.27 Å away), and lies 0.8 Å off the site, and one Zn atom has moved 1.2 Å towards the defect's site.", "These energies put the crystal 14 meV per atom above its competing phases of other formulas, which is within the functional's error, so it is taken as level with them, which narrows the chemical potentials' range or fixes them.", "The following capture's numbers are only for information, and aren't settled, since the energy of one of its two charges isn't. At a charge of +1 the defect can capture a hole from the valence-band top, which frees 1.59 eV. The atoms then move, by 3.6 amu^½ Å in mass-weighted distance, and give 0.75 eV to phonons, so the emission peaks at 0.84 eV. Of that relaxation, 0.12 eV is the correction for the cell's size, mostly for the ions' polarisation beyond it. The motion and its forces are only those within the cell. By the forces that set off that motion, the phonons' mean energy is 22 meV, and so the Huang–Rhys factor is 35. That makes the band 0.30 eV wide at half its height in the cold, and 0.48 eV at 300 K. The two states' parabolas cross 0.24 eV up, which is the classical barrier to capture without light. Any error in HSE06's gap passes into these energies.", "At a charge of +1 the electron is loosely trapped. In our tests such ones came out up to 1.1 eV deeper than in HSE06, so that charge's energy and levels aren't settled. That charge may be the lowest in mid-gap, so the energy there isn't settled.", "These numbers aren't settled, and are only for information. The charges that came out stable are +2, +1 and 0. With the Fermi level at the valence-band top, the formation energy came out at 0.17 eV at a charge of +1. A localised carrier's energy is from an orbital of the distorted cell without it, and moves with its band edge from r²SCAN to HSE06. Counted from the valence-band top, the runs put the level (+2/+1) at 1.59 eV and the level (+1/0) at 2.02 eV. In mid-gap the formation energy came out at 1.22 eV.", "With the Fermi level at the valence-band top, the formation energy is 11.60 eV at a charge of −3 and 15.66 eV at −4. By these runs those charges are never stable, and in a larger cell the defect may not keep them.", "With the Fermi level less than 0.71 eV above the valence-band top its energy is below zero, so it would form until it had pushed the Fermi level back.", "HSE06 often makes so wide a gap too narrow, by a few tenths of an eV or, in the widest, by over 2 eV, so levels may lie further from one edge or both than is given, and one just inside the true gap may be missed. The edges' error also passes into the formation energies of charged states, and of those with a shallow or localised carrier.", "The chemical potentials rest on energies at 0 K in r²SCAN, by our DFT code, of the elements, the host and any competing phases, each relaxed within its symmetry and searched for lower magnetic states in small cells. Those phases were picked from lists of known and predicted crystals by earlier calculations and learned potentials' estimates, so one may have been missed. Unmeasured cells that seem to be only the host with a little of the guest weren't counted."], "on HSE06": ["Our DFT code then relaxed the perfect cell and nine of the defect's structures in HSE06, on the same lattice. The perfect cell's atoms hardly moved. The valence-band top and the gap of 2.64 eV are HSE06's by our DFT code for the crystal's own cell, whose atoms were relaxed likewise, but on a k-mesh and with its symmetry kept. That hardly changed the gap.", "At each structure's end our DFT code searched for a lower electronic state, with the net spin free. The atoms were held in that search, so it can miss a state that is lower only once they have moved. For the states that count it found none more than 0.03 eV lower.", "At a charge of −1 the defect was also relaxed from the structure and spin that it has in DD-RSH-CAM, which gave no clearly lower state that it holds tightly.", "With r²SCAN, VASP also relaxed the states that are stable or nearly so in a larger supercell, of 96 atoms whose images lie 14.1 Å apart, and corrected them likewise. That changed their energies by −0.02 eV at +2, −0.05 eV at +1 and −0.07 eV at 0. HSE06 wasn't run in that cell, and its energies at those charges are given the same changes. Any other charge takes the change of the nearest one that was repeated without a trapped carrier. Where its own electron is spread and not trapped, that state takes the change of the one without it.", "As the Fermi level rises through the gap, the defect's charge goes from +2 to 0. (+2/0) lies 1.86 eV above the valence-band top and 0.78 eV below the conduction-band bottom. It takes more than one electron at once, but there the charge +1 lies 0.08 eV higher, so near that a negative U isn't shown. No negative state was found to be stable in the gap (though the crossing (0/−1) lies only 0.48 eV inside the conduction band).", "Counting from the valence-band top, the study from r²SCAN's energies, in the same gap, has (+2/+1) at 1.59 eV; (+1/0) unsettled at 2.02 eV. That study's energy at a charge of +1 isn't plain r²SCAN's, whose self-interaction tends to spread a carrier. The trapped electron's energy is taken from its orbital, as calculated in the same structure without that carrier. Not all of that study's levels are settled.", "At a charge of +2, it has 4 Se at 2.31 Å, where Zn had 4 Se at 2.46 Å. At a charge of 0, it has 3 Se at 2.41 to 2.48 Å and 1 Mg at 2.89 Å, where Zn had 4 Se at 2.46 Å (of which 1 Se is now 3.86 Å away), and lies 1.6 Å off the site.", "At a charge of −2 it can rearrange, but the best such structure that was found misses being stable by 0.80 eV where it comes nearest: it has 1 Zn at 2.41 Å and 3 Se at 2.60 to 2.82 Å, where Zn had 4 Se at 2.46 Å (of which 1 Se is now 3.22 Å away), and lies 0.7 Å off the site, and one Zn atom has moved 1.2 Å towards the defect's site.", "The defect's own relaxation in HSE06 gained 0.01 eV at +2, 0.01 eV at +1, 0.01 eV at 0, 0.01 eV at −1, 0.02 eV at −2, 0.02 eV at −3 and 0.38 eV at −4. With self-interaction taken out, the study in r²SCAN traps an electron 1.05 eV from the conduction-band bottom, at a charge of +1. Methods can differ by half an eV or more on such a carrier, even on one structure.", "The following capture's numbers are only for information, and aren't settled, since one of its two states isn't counted as stable. At a charge of 0 the defect can capture a hole from the valence-band top, which frees 1.78 eV. Of that relaxation, 0.06 eV is the correction for the cell's size, mostly for the ions' polarisation beyond it. The motion and its forces are only those within the cell. An atom moves by 1.5 Å or more, even to the nearest copy of the final structure. By the forces that set off that motion, the phonons' mean energy is 19 meV, and so the Huang–Rhys factor is 65. That makes the band 0.36 eV wide at half its height in the cold, and 0.61 eV at 300 K. The two states' parabolas cross 0.06 eV up, which is the classical barrier to capture without light. Any error in HSE06's gap passes into these energies. This capture is at the level (+1/0), 1.78 eV above the valence-band top and 0.86 eV below the conduction-band bottom. That isn't among the levels above, since the state at a charge of +1 misses being stable by 0.08 eV where it comes nearest. In that state, with one unpaired electron and 77% of the atoms' spin on one Si and four Se, it has 4 Se at 2.45 to 2.47 Å, where Zn had 4 Se at 2.46 Å.", "HSE06 often makes so wide a gap too narrow, by a few tenths of an eV or, in the widest, by over 2 eV, so levels may lie further from one edge or both than is given, and one just inside the true gap may be missed."], "on DD-RSH-CAM": ["Our DFT code then relaxed the perfect cell and nine of the defect's structures in DD-RSH-CAM, on the same lattice. The perfect cell's atoms moved by up to 0.02 Å, which gained 0.03 eV, and the defect's structures were given the same moves beforehand. The valence-band top and the gap of 3.37 eV are DD-RSH-CAM's by our DFT code for the crystal's own cell, whose atoms were relaxed likewise, but on a k-mesh and with its symmetry kept. That widened the gap by 0.01 eV. DD-RSH-CAM's share of exact exchange falls from 100% at short range to 17% at long range, which is the inverse of the crystal's electronic permittivity, and is half way between at 0.4 Å.", "At each structure's end our DFT code searched for a lower electronic state, with the net spin free. The atoms were held in that search, so it can miss a state that is lower only once they have moved. For the states that count it found none more than 0.03 eV lower.", "At a charge of −1 the defect was also relaxed from the structure and spin that it has in HSE06, which gave no clearly lower state that it holds tightly.", "With r²SCAN, VASP also relaxed the states that are stable or nearly so in a larger supercell, of 96 atoms whose images lie 14.1 Å apart, and corrected them likewise. That changed their energies by −0.02 eV at +2, −0.05 eV at +1 and −0.07 eV at 0. DD-RSH-CAM wasn't run in that cell, and its energies at those charges are given the same changes. Any other charge takes the change of the nearest one that was repeated without a trapped carrier. Where its own electron is spread and not trapped, that state takes the change of the one without it.", "As the Fermi level rises through the gap, the defect's charge goes from +2 to 0. (+2/0) lies 2.26 eV above the valence-band top and 1.11 eV below the conduction-band bottom. It takes more than one electron at once, but there the charge +1 lies 0.10 eV higher, so near that a negative U isn't shown. No negative state was found to be stable in the gap (though the crossing (0/−1) lies only 0.17 eV inside the conduction band).", "Counting from the valence-band top, the study from r²SCAN's energies, in HSE06's gap of 2.6 eV, has (+2/+1) at 1.59 eV; (+1/0) unsettled at 2.02 eV. That puts (+2/+1) 1.05 eV below HSE06's conduction-band bottom. That study's energy at a charge of +1 isn't plain r²SCAN's, whose self-interaction tends to spread a carrier. The trapped electron's energy is taken from its orbital, as calculated in the same structure without that carrier. Not all of that study's levels are settled.", "At a charge of +2, it has 4 Se at 2.29 Å, where Zn had 4 Se at 2.47 Å. At a charge of 0, it has 3 Se at 2.39 to 2.45 Å and 1 Mg at 2.89 Å, where Zn had 4 Se at 2.47 Å (of which 1 Se is now 3.82 Å away), and lies 1.6 Å off the site.", "At a charge of −2 it can rearrange, but the best such structure that was found misses being stable by 0.33 eV where it comes nearest: it has 1 Zn at 2.44 Å and 3 Se at 2.58 to 2.84 Å, where Zn had 4 Se at 2.47 Å (of which 1 Se is now 3.23 Å away), and lies 0.8 Å off the site, and one Zn atom has moved 1.2 Å towards the defect's site.", "The defect's own relaxation in DD-RSH-CAM gained 0.01 eV at +2, 0.03 eV at +1, 0.03 eV at 0, 0.17 eV at −1, 0.04 eV at −2, 0.04 eV at −3 and 0.34 eV at −4. With self-interaction taken out, the study in r²SCAN traps an electron 1.05 eV from the conduction-band bottom, at a charge of +1. Methods can differ by half an eV or more on such a carrier, even on one structure.", "The following capture's numbers are only for information, and aren't settled, since one of its two states isn't counted as stable. At a charge of 0 the defect can capture a hole from the valence-band top, which frees 2.16 eV. The atoms then rearrange, by 8.8 amu^½ Å in mass-weighted distance, and give 1.25 eV to phonons, so the emission peaks at 0.92 eV. Of that relaxation, 0.06 eV is the correction for the cell's size, mostly for the ions' polarisation beyond it. The motion and its forces are only those within the cell. An atom moves by 1.5 Å or more, even to the nearest copy of the final structure. By the forces that set off that motion, the phonons' mean energy is 20 meV, and so the Huang–Rhys factor is 62. That makes the band 0.37 eV wide at half its height in the cold, and 0.61 eV at 300 K. The two states' parabolas cross 0.17 eV up, which is the classical barrier to capture without light. Any error in DD-RSH-CAM's gap passes into these energies. This capture is at the level (+1/0), 2.16 eV above the valence-band top and 1.21 eV below the conduction-band bottom. That isn't among the levels above, since the state at a charge of +1 misses being stable by 0.10 eV where it comes nearest. In that state, with one unpaired electron and 78% of the atoms' spin on one Si and four Se, it has 4 Se at 2.44 Å, where Zn had 4 Se at 2.47 Å."]}, "run_times": ["HSE06 single point, with a search for lower states, in our DFT code, 2 runs (48 atoms): 113 to 168 s each on 8 vCPUs (AMD EPYC).", "HSE06 relaxation, with a search for lower states, in our DFT code, 11 runs (48 atoms): 54 to 561 s each on 8 vCPUs (AMD EPYC, Intel Xeon).", "HSE06 band edges of the host in our DFT code (8 atoms): 8 s on 16 vCPUs (AMD EPYC).", "HSE06 relaxation of the host's own cell in our DFT code (8 atoms): 14 s on 8 vCPUs (AMD EPYC).", "HSE06 band edges of the host in our DFT code (8 atoms): 13 s on 8 vCPUs (AMD EPYC).", "DD-RSH-CAM single point, with a search for lower states, in our DFT code, 2 runs (48 atoms): 151 to 211 s each on 8 vCPUs (AMD EPYC).", "DD-RSH-CAM relaxation, with a search for lower states, in our DFT code, 11 runs (48 atoms): 108 to 1,339 s each on 8 vCPUs (AMD EPYC, Intel Xeon).", "DD-RSH-CAM band edges of the host in our DFT code (8 atoms): 13 s on 16 vCPUs (AMD EPYC).", "DD-RSH-CAM relaxation of the host's own cell in our DFT code (8 atoms): 32 s on 8 vCPUs (Intel Xeon).", "DD-RSH-CAM band edges of the host in our DFT code (8 atoms): 18 s on 8 vCPUs (Intel Xeon).", "HSE06 single point of a reference in our DFT code, 2 runs (2 atoms): 7 to 15 s each on 8 vCPUs (AMD EPYC).", "r²SCAN single point, with a search for lower states, in our DFT code, 4 runs (48 atoms): 40 to 125 s each on 8 vCPUs (AMD EPYC, Intel Xeon).", "r²SCAN single point of a reference in our DFT code, 2 runs (2 atoms): 3 to 4 s each on 8 vCPUs (AMD EPYC)."]}